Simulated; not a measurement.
{"step": "SiH2F* → SiHF* + H*", "face": "NiSi(111)", "about": "Part of a network of reactions for the thermal atomic layer deposition of NiSi on itself. The slab was cut from the crystal at rev-vdW-DF2's lattice (a = 5.156, b = 3.364, c = 5.600 Å), and is 8.2 Å thick, with its lowest 57% of atoms held and Ni and Si outermost. In rev-vdW-DF2 it had the lowest surface energy, by only 1 to 3%, of 39 endings of 9 low-index faces that aren't polar, each in its smallest cell, at chemical potentials midway between those of the film's equilibria with its two neighbouring solids. In rev-vdW-DF2's tests of this slab with Cl, CO and an adatom, a finer k-mesh than the energies' moved an energy of adsorption by up to 0.01 eV (0.8%), a wider cell (where the site was the same) by 0.009 eV (0.7%), and more held layers by 0.03 eV (2.3%), where the percentages are of those energies' mean size.", "method": "Plane-wave PAW DFT in our DFT code. rev-vdW-DF2 made the structures and vibrations, from starts that learned potentials proposed, and r²SCAN+rVV10, optB88-vdW and RPBE are single points on those structures. optB88-vdW is close kin to rev-vdW-DF2, so their agreement shows little, and RPBE has no dispersion, so it binds large fragments too weakly. A star marks what is adsorbed. Each fragment is alone in its cell on a clean face, where a film that grows is crowded and rough. Energies are electronic, with no zero-point energy unless they say so. The slab is Ni42Si48, with its lowest 51 atoms held, in a cell of 1.16 nm² by 25 Å, with a dipole correction. Its k-mesh is 2×2 shifted for structures and 3×3 shifted for energies, which are extrapolated from a Gaussian smearing of 0.2 eV. Each energy had a search for lower electronic states. rev-vdW-DF2's also tested for a magnet, and the other methods have spin only where it found one. Wavenumbers are with the slab held still, so by the reduced mass the stretch of a bond to one of its atoms is too low, by up to about half where that atom is much the lighter. Reactants and products are each at their lowest found, and apart, from runs that aren't among those timed here. Atoms count as bonded within 1.22 times the sum of their covalent radii plus 0.1 Å, and hollows of different stacking aren't told apart.", "search": "The learned potential PET-MAD began 18 scans and 40 guesses with the bonds half made, and refined the lowest, which it also tried at 24 other places. Another learned potential climbed from 32 copies of the lowest tops. DFT tried 3 of the lowest paths, and a lower one may exist. Moves between sites and conformers are taken to be faster than the step. One calculator jumped between all these structures, which is the likely cause of any warning on its trajectory's energy.", "known_errors": ["Against 15 barriers of small molecules on Ru, Rh, Ir and NiAl, derived from measurements (three are those of functionals that match molecular beams, one of them RPBE), the mean absolute error was 0.41 eV (46% of the mean size) in rev-vdW-DF2, 0.50 (55%) in r²SCAN+rVV10, 0.35 (39%) in optB88-vdW and 0.16 (18%) in RPBE. On average rev-vdW-DF2 put the 7 from the gas 0.56 eV (77%) too low, the 5 splittings on the surface 0.29 eV (31%) too low and the 3 recombinations 0.28 eV (22%) too high. In rev-vdW-DF2, 29 differences between them of over 0.2 eV (0.87 on average) were 58% off, and 86% had the right sign. So rev-vdW-DF2 missed our pass mark (0.2 eV and 25%, with differences under 50% off and 85% right in sign). RPBE met it. Trends between faces are barely tested. No measured case had a halogen, a precursor or a large ligand, or was on Mo or a silicide.", "A random 162 steps were searched again on PET-MAD alone, about three times as hard and from another seed. In rev-vdW-DF2 its top was over 0.1 eV lower (about 14% of a typical barrier) in 24, and that much higher in 11. Only 10 of the lower ones were converged saddles that lead to the products, and those were at most 0.5 eV lower.", "As a test of the program alone, VASP made r²SCAN+rVV10 single points on the same structures for 1099 steps of smaller fragments without spin. Its barriers differed from our DFT code's by a mean 0.004 eV (0.6% of their mean size), and by at most 0.03."], "outcome": "The top is a saddle that was converged on DFT's forces, with a negative curvature along its mode. DFT relaxations from its two sides gave the structures before and after it. Those could stop at 0.05 eV/Å, so either may be a shelf and no true minimum.", "top_above_the_reactants_eV": {"rev-vdW-DF2": 0.41, "r²SCAN+rVV10": 0.3, "optB88-vdW": 0.55, "RPBE": 0.5, "range": "0.25 eV, 57% of their mean size (0.25 eV without RPBE)"}, "reaction_energy_eV": {"rev-vdW-DF2": -0.55, "r²SCAN+rVV10": -0.66, "optB88-vdW": -0.48, "RPBE": -0.5, "range": "0.18 eV, 33% of their mean size (0.18 eV without RPBE)", "signs": "agree"}, "rates": {"about": "By transition-state theory, at kT/h over the highest in free energy of the top and the two sides, with no tunnelling, diffusion or count of equivalent paths. Where two fragments meet, a constant is per site, and is to be multiplied by both coverages. The adsorbate's atoms vibrate harmonically on a rigid slab, with imaginary modes and those under 50 cm⁻¹ raised to that, which understates the entropy of what is loosely bound.", "°C": [200, 300, 400], "forward": {"rev-vdW-DF2_zero_point_change_to_the_top_eV": -0.07, "rev-vdW-DF2_prefactor_over_the_top_at_300_°C_per_s": "1.9e+12", "log10_rate_constant_per_s": {"rev-vdW-DF2": [8.7, 9.3, 9.8], "r²SCAN+rVV10": [9.8, 10.3, 10.6], "optB88-vdW": [7.2, 8.1, 8.8], "RPBE": [7.6, 8.5, 9.1], "range": [2.6, 2.2, 1.8], "range_without_RPBE": [2.6, 2.2, 1.8]}}, "backward": {"rev-vdW-DF2_zero_point_change_to_the_top_eV": -0.05, "rev-vdW-DF2_prefactor_over_the_top_at_300_°C_per_s": "9.2e+12", "log10_rate_constant_per_s": {"rev-vdW-DF2": [3.3, 5.0, 6.2], "r²SCAN+rVV10": [3.2, 4.9, 6.2], "optB88-vdW": [2.5, 4.4, 5.7], "RPBE": [2.7, 4.6, 5.8], "range": [0.8, 0.6, 0.5], "range_without_RPBE": [0.8, 0.6, 0.5]}}}, "in_rev-vdW-DF2": {"apart": {"SiH2F*": "Si to 1 Si", "SiHF*": "Si to 2 Si", "H*": "H to 1 Si"}, "along_the_path": {"before": {"eV_against_the_top_on_the_structures_mesh": -0.31, "parting_Si2–H4_Å": 1.6, "bonded": "Si to 1 Ni and 1 Si; H to 1 Ni"}, "top": {"eV_against_the_top_on_the_structures_mesh": 0.0, "parting_Si2–H4_Å": 2.13, "bonded": "Si to 1 Ni and 1 Si; H to 1 Ni"}, "after": {"eV_against_the_top_on_the_structures_mesh": -0.16, "parting_Si2–H4_Å": 2.84, "bonded": "Si to 1 Ni and 1 Si; H to 1 Ni and 1 Si"}}, "at_the_top": {"bonds_to_the_slab_Å": {"Si2–Ni(s)": [2.28], "Si2–Si(s)": [2.3], "H4–Ni(s)": [1.53]}, "own_bonds_Å": {"F1–Si2": 1.62, "Si2–H3": 1.49}, "bader_charge_e": -0.02, "bader_charges_e": {"F1": -0.86, "Si2": 1.69, "H3": -0.63, "H4": -0.21}, "work_function_eV": {"clean": 4.92, "with_it": 4.95}, "d_band_centre_of_the_bonded_atoms_when_clean_eV": -2.02, "largest_move_of_a_slab_atom_Å": 0.2, "wavenumbers_cm-1": "669i 53 102 180 248 334 457 588 787 832 1691 2151", "structure_Å": "F1 0.00 0.00 2.84; Si2 1.15 0.54 1.84; H3 2.30 0.93 2.72; H4 2.41 -0.97 1.04; Ni(s) 1.53 -0.53 -0.14; Si(s) 0.76 1.92 0.04"}}, "run_times": ["a search for a fragment's poses with the learned potential PET-MAD (94 atoms): 228 s on 16 vCPUs (AMD EPYC).", "a search for a step's saddles with the learned potential PET-MAD (94 atoms): 847 s on 16 vCPUs (AMD EPYC).", "rev-vdW-DF2 search for a saddle and its ends in our DFT code, with the learned potential PET-MAD choosing the steps (94 atoms): 1,117 s on 16 vCPUs (AMD EPYC).", "rev-vdW-DF2 relaxation of a slab in our DFT code (90 atoms): 40 s on 16 vCPUs (AMD EPYC).", "rev-vdW-DF2 single point on a slab in our DFT code, with a search for lower electronic states, 3 runs (90 to 94 atoms): 27 to 408 s each on 16 vCPUs (AMD EPYC).", "r²SCAN+rVV10 single point on a slab in our DFT code, with a search for lower electronic states, 2 runs (90 to 94 atoms): 126 to 250 s each on 16 vCPUs (AMD EPYC).", "optB88-vdW single point on a slab in our DFT code, with a search for lower electronic states, 2 runs (90 to 94 atoms): 44 to 81 s each on 16 vCPUs (AMD EPYC).", "RPBE single point on a slab in our DFT code, with a search for lower electronic states, 2 runs (90 to 94 atoms): 29 to 54 s each on 16 vCPUs (AMD EPYC).", "searches for saddles and their ends with a learned potential, and not DFT (94 atoms): 7 s on one shared H100.", "rev-vdW-DF2 force constants of an adsorbate by finite differences in our DFT code (94 atoms): 412 s on 16 vCPUs (AMD EPYC)."]}